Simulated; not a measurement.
{"material": "amorphous La₂O₃", "defect": "electrons trapped by the film itself, singly and as a closed-shell pair", "method": "These results are calculated by density functional theory, in the hybrid HSE06 unless a key names another functional. The film is modelled by 6 periodic cells, with no surface, which were chosen from 9 for a low energy and a wide gap. First the learned potential PET-MAD-S 1.6 quenched them from the melt at about 400 K/ps, with springs to keep hot anions from pairing. r²SCAN then aged each by keeping whichever of over 100 local disturbances lowered it, and r²SCAN+rVV10 relaxed it to zero stress. Plain r²SCAN then relaxed its atoms once more. Each site is one cell, with the deepest trap that was found in it at each charge. A pair can lie elsewhere than a single carrier, or switch several bonds, so U needn't be one trap's. Our plane-wave PAW DFT code relaxed each charge at fixed volume and spin, first in r²SCAN (500 eV) from distorted starts and from the neighbouring charges' structures, and then in HSE06 (450 eV) from the best of those, at Γ. Spin–orbit coupling and zero-point motion are left out. Charged cells have Kumagai and Oba's correction, and vertical levels that of Gake et al., both in our own code, with the film's dielectric constants from perturbation theory in r²SCAN, at Γ in one to three of its cells.", "known_error": "In our tests, mostly on vacancies, H and main-group guests in oxides and nitrides, a site's thermodynamic level in HSE06 moved by 0.05 eV in VASP at the same structures (root mean square), by 0.2 in a cell four times as large, and by 0.2 with 60% more starts, which moved a mean of six sites by 0.1. Most hardly moved, and a few by 1 eV or more. Those starts moved HSE06's vertical levels by 0.4 eV, and formation energies in both HSE06 and r²SCAN by 0.2, apart from two sites in Si₃N₄. Where we compared them, HSE06's gaps of such cells lay from about 1.5 eV under measured ones (SiO₂ and AlN) to about 1 over (Nb₂O₅), so whether a level near an edge is in a real film's gap isn't settled.", "check_against_measurements": "In HSE06, eleven vertical levels in amorphous oxides were 0.9 eV from measured absorption, photoemission and detrapping energies (root mean square), which misses our bar of 0.6, though an absorption also has the attraction that these leave out. The error in a change was 1.2 eV, against 2.1 for predicting none. HSE06's thermodynamic levels in two silicate glasses failed against redox potentials in melts: under 80% of pairs were in order, and changes were worse than predicting none. A melt compensates each charge and these cells don't, and the errors follow the defect's charge, by about 1 eV for each unit.", "definitions": "A level is the Fermi level at which two relaxed charges are equal in energy, whatever barrier lies between them. A vertical level keeps the atoms of its first charge, and has no attraction between electron and hole. Each method's edges are its own highest filled and lowest empty levels of the same cell with nothing added. They can be tail states, and they and the film's own traps can lie on the miscoordinated atoms that a fast quench leaves. U is the level at which a charge gains an electron less that at which it loses one. A carrier counts as spread if under about half of it lies in a sphere of 15 atoms' volume. So small a cell can't hold a shallow, hydrogen-like state. A state with no unpaired electron is spin-restricted. Each method has its own state of each charge, which is the lowest that it found, except that one with a spread carrier has to be 0.7 eV lower to count. Charges that weren't tried can be lower, as the film itself can trap further carriers. A bond is any contact within 0.45 Å of the covalent radii's sum that no third atom bridges at over 80°. An atom's spin or share is that in its Voronoi cell.", "charges_tried": ["0", "−1", "−2"], "site": "6 of 6", "the_host_cells_atoms_by_number_of_bonds_in_r2scan": {"La": {"5": 3, "6": 23, "7": 14, "8": 2}, "O": {"3": 3, "4": 44, "5": 16}}, "structure_before_relaxing_made_from_the_r2scan_host": {"lattice_angstrom": [[11.763, 0.133, 0.508], [0.148, 12.619, -0.641], [0.507, -0.644, 12.442]], "positions_angstrom": {"La1": [4.9, 6.65, 0.11], "La2": [3.25, 6.05, 3.95], "La3": [11.26, 0.66, 9.32], "La4": [10.27, 8.8, 2.62], "La5": [2.39, 3.33, 6.77], "La6": [8.41, 4.09, 10.87], "La7": [2.24, -0.14, 11.68], "La8": [8.56, 5.63, 2.0], "La9": [11.44, 1.19, 5.77], "La10": [11.15, 10.33, 11.17], "La11": [7.39, 9.09, 0.15], "La12": [10.57, 4.49, 8.13], "La13": [5.77, 4.69, 7.75], "La14": [5.37, 11.52, 13.13], "La15": [9.02, 0.75, 11.76], "La16": [5.88, 3.0, 1.33], "La17": [10.83, 2.67, 1.48], "La18": [8.22, 11.24, 5.18], "La19": [4.63, 0.29, 8.05], "La20": [3.09, 0.0, 4.68], "La21": [10.42, 10.08, 7.62], "La22": [5.29, 2.91, 4.64], "La23": [7.67, 7.21, 9.2], "La24": [2.41, 2.78, 2.23], "La25": [2.46, 9.59, 0.31], "La26": [1.73, 9.49, 4.25], "La27": [8.2, 12.56, 1.99], "La28": [4.46, 2.84, 10.71], "La29": [0.79, 7.15, 7.1], "La30": [11.17, 6.83, 11.3], "La31": [8.42, 7.64, 5.76], "La32": [1.03, 3.37, 10.28], "La33": [7.15, 10.84, 9.11], "La34": [8.69, 2.94, 4.54], "La35": [11.38, 5.59, 4.7], "La36": [5.13, 8.79, 6.54], "La37": [3.19, 6.36, 9.71], "La38": [1.31, 6.09, 0.81], "La39": [11.7, 11.97, 2.15], "La40": [7.97, 1.79, 7.76], "La41": [2.54, 10.24, 7.99], "La42": [5.28, 9.07, 2.79], "O43": [1.47, 4.91, 2.9], "O44": [10.33, 1.34, 3.71], "O45": [7.55, 0.8, 4.77], "O46": [3.27, 7.17, 1.8], "O47": [4.41, 1.22, 3.04], "O48": [1.11, 7.24, 4.57], "O49": [9.79, 9.48, 5.41], "O50": [9.73, 9.42, 0.28], "O51": [0.74, 4.85, 6.16], "O52": [6.69, 0.79, 0.65], "O53": [1.86, 7.25, 11.5], "O54": [3.02, 7.94, 7.86], "O55": [6.02, 2.31, 9.01], "O56": [9.95, 2.95, 6.5], "O57": [3.56, 10.74, 2.41], "O58": [0.97, 1.09, 1.41], "O59": [6.95, 3.37, 6.25], "O60": [11.13, 8.57, 9.47], "O61": [6.77, 7.31, 1.73], "O62": [8.06, 9.31, 7.71], "O63": [3.36, 11.28, 6.01], "O64": [6.32, 3.8, 12.03], "O65": [1.75, 2.03, 4.67], "O66": [10.68, 6.77, 1.2], "O67": [4.11, 1.57, 6.24], "O68": [8.5, 3.43, 0.53], "O69": [10.13, 4.22, 3.13], "O70": [8.18, 4.81, 8.68], "O71": [12.67, 11.51, 9.62], "O72": [6.72, 9.39, 4.86], "O73": [3.74, 2.07, 0.28], "O74": [3.93, 10.87, 11.56], "O75": [0.88, 9.51, 6.49], "O76": [3.46, 4.86, 11.63], "O77": [0.66, 9.4, 2.09], "O78": [10.22, 12.44, 6.68], "O79": [3.91, 8.33, 4.59], "O80": [7.13, 3.88, 3.13], "O81": [4.99, 10.53, 8.24], "O82": [4.28, 4.15, 2.76], "O83": [9.38, 6.87, 3.82], "O84": [7.45, 9.13, 10.51], "O85": [1.0, 11.84, 3.81], "O86": [10.2, 6.61, 6.96], "O87": [9.74, 0.25, 0.97], "O88": [6.65, 10.83, 1.75], "O89": [8.63, 6.46, 11.32], "O90": [9.62, 11.54, 9.63], "O91": [4.85, 8.98, 0.29], "O92": [0.86, 3.81, 0.19], "O93": [3.5, 4.12, 8.79], "O94": [6.42, 6.92, 7.04], "O95": [0.72, 11.12, -0.45], "O96": [9.54, 11.03, 2.99], "O97": [9.22, 2.01, 9.71], "O98": [11.63, 1.48, 11.48], "O99": [3.16, 1.04, 9.76], "O100": [0.98, 5.73, 9.03], "O101": [10.74, 4.51, 10.67], "O102": [6.94, -0.33, 7.74], "O103": [5.66, 6.17, 9.94], "O104": [4.16, 4.63, 5.79], "O105": [12.28, 2.61, 8.56]}}, "gap_in_hse06_ev": 4.62, "gap_in_r2scan_ev": 3.64, "levels": [{"charges": "0/−1", "above_valence_edge_in_hse06_ev": 3.98, "below_conduction_edge_in_hse06_ev": 0.64, "above_valence_edge_in_r2scan_ev": 3.23}, {"charges": "−1/−2", "above_valence_edge_in_hse06_ev": 4.51, "below_conduction_edge_in_hse06_ev": 0.12, "above_valence_edge_in_r2scan_ev": 3.74}, {"charges": "0/−2", "above_valence_edge_in_hse06_ev": 4.24, "below_conduction_edge_in_hse06_ev": 0.38, "above_valence_edge_in_r2scan_ev": 3.49}], "vertical_levels": [{"from_charge": "−1", "to_charge": "0", "above_valence_edge_in_hse06_ev": 3.08, "below_conduction_edge_in_hse06_ev": 1.54}, {"from_charge": "−2", "to_charge": "−1", "above_valence_edge_in_hse06_ev": 3.88, "below_conduction_edge_in_hse06_ev": 0.74}], "u_by_charge_in_hse06_ev": {"−1": 0.52}, "states_in_hse06": [{"charge": "0", "unpaired_electrons": 0, "lowest_of_the_charges_tried_at_fermi_levels": "below 3.98 eV", "unpaired_electrons_tried_in_either_method": [0], "starts": {"HSE06": 2, "r²SCAN": 2}, "largest_force_ev_per_angstrom": 0.017}, {"charge": "−1", "unpaired_electrons": 1, "carriers": "bound", "lowest_of_the_charges_tried_at_fermi_levels": "above 3.98 eV and below 4.51 eV", "correction_included_in_hse06_ev": 0.06, "atoms_with_most_spin": [{"atom": "La33", "spin": 0.27, "bonds": "O at 2.23, O at 2.31, O at 2.32, O at 2.50, O at 2.76 Å"}, {"atom": "La15", "spin": 0.23, "bonds": "O at 2.34, O at 2.35, O at 2.41, O at 2.43, O at 2.44, O at 3.12 Å"}], "other_minima": [{"uncorrected_energy_over_this_in_hse06_ev": 0.05, "unpaired_electrons": 1}, {"uncorrected_energy_over_this_in_hse06_ev": 0.42, "unpaired_electrons": 1}], "unpaired_electrons_tried_in_either_method": [1], "starts": {"HSE06": 7, "r²SCAN": 12}, "largest_force_ev_per_angstrom": 0.009, "relaxed_positions_of_atoms_that_moved_over_0.15_angstrom": {"La15": [8.79, 0.69, 11.79], "O52": [6.72, 0.97, 1.06], "O55": [5.96, 2.43, 8.85], "O98": [11.78, 1.51, 11.49]}}, {"charge": "−2", "unpaired_electrons": 0, "carriers": "bound", "lowest_of_the_charges_tried_at_fermi_levels": "above 4.51 eV", "correction_included_in_hse06_ev": 0.23, "trapped_pairs": [{"what": "a pair of electrons", "mainly_on": [{"atom": "La33", "share": 0.21, "bonds": "O at 2.22, O at 2.31, O at 2.37, O at 2.53, O at 2.85 Å"}, {"atom": "La15", "share": 0.2, "bonds": "O at 2.34, O at 2.37, O at 2.42, O at 2.43, O at 2.56 Å"}]}], "other_minima": [{"uncorrected_energy_over_this_in_hse06_ev": 0.05, "unpaired_electrons": 0}], "unpaired_electrons_tried_in_either_method": [0], "starts": {"HSE06": 2, "r²SCAN": 17}, "largest_force_ev_per_angstrom": 0.018, "relaxed_positions_of_atoms_that_moved_over_0.15_angstrom": {"La3": [11.19, 0.69, 9.46], "La14": [5.47, 11.71, 13.09], "La15": [8.7, 0.64, 11.83], "La16": [5.87, 3.23, 1.41], "La33": [7.01, 10.73, 9.1], "O47": [4.26, 1.25, 3.1], "O52": [6.77, 1.14, 1.27], "O55": [5.92, 2.43, 8.81], "O62": [8.22, 9.21, 7.74], "O73": [3.73, 2.19, 0.37], "O74": [3.89, 10.93, 11.71], "O80": [7.14, 4.06, 3.21], "O84": [7.29, 8.97, 10.43], "O97": [9.15, 1.96, 9.83], "O98": [11.86, 1.52, 11.49]}}]}